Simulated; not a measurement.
{"step": "CH2N* → HCN* + H*", "face": "TaSi₂(10-12)", "about": "Part of a network of reactions for the thermal atomic layer deposition of TaSi2 on itself. The slab was cut from the crystal at rev-vdW-DF2's lattice (a = 4.800, c = 6.586 Å), and is 7.6 Å thick, with its lowest 52% of atoms held and Si outermost. In rev-vdW-DF2 it had the lowest surface energy of 24 endings of 6 low-index faces that aren't polar, each in its smallest cell, at chemical potentials midway between those of the film's equilibria with its two neighbouring solids. In rev-vdW-DF2's tests of this slab with Cl, CO and an adatom, a finer k-mesh than the energies' moved an energy of adsorption by up to 0.009 eV (0.6%), a wider cell (where the site was the same) by 0.01 eV (0.7%), and more held layers by 0.06 eV (3.8%), where the percentages are of those energies' mean size.", "method": "Plane-wave PAW DFT in our DFT code. rev-vdW-DF2 made the structures and vibrations, from starts that learned potentials proposed, and r²SCAN+rVV10, optB88-vdW and RPBE are single points on those structures. optB88-vdW is close kin to rev-vdW-DF2, so their agreement shows little, and RPBE has no dispersion, so it binds large fragments too weakly. A star marks what is adsorbed. Each fragment is alone in its cell on a clean face, where a film that grows is crowded and rough. Energies are electronic, with no zero-point energy unless they say so. The slab is Ta27Si60, with its lowest 45 atoms held, in a cell of 1.53 nm² by 22.5 Å, with a dipole correction. Its k-mesh is 2×2 shifted for structures and 3×3 shifted for energies, which are extrapolated from a Gaussian smearing of 0.2 eV. Each energy had a search for lower electronic states. rev-vdW-DF2's also tested for a magnet, and the other methods have spin only where it found one. Wavenumbers are with the slab held still, so by the reduced mass the stretch of a bond to one of its atoms is too low, by up to about half where that atom is much the lighter. Reactants and products are each at their lowest found, and apart, from runs that aren't among those timed here. Atoms count as bonded within 1.22 times the sum of their covalent radii plus 0.1 Å, and hollows of different stacking aren't told apart.", "search": "The learned potential PET-MAD began 18 scans and 40 guesses with the bonds half made, and refined the lowest, which it also tried at 24 other places. Another learned potential climbed from 32 copies of the lowest tops. DFT tried 4 of the lowest paths, and a lower one may exist. Moves between sites and conformers are taken to be faster than the step. One calculator jumped between all these structures, which is the likely cause of any warning on its trajectory's energy.", "known_errors": ["Against 15 barriers of small molecules on Ru, Rh, Ir and NiAl, derived from measurements (three are those of functionals that match molecular beams, one of them RPBE), the mean absolute error was 0.41 eV (46% of the mean size) in rev-vdW-DF2, 0.50 (55%) in r²SCAN+rVV10, 0.35 (39%) in optB88-vdW and 0.16 (18%) in RPBE. On average rev-vdW-DF2 put the 7 from the gas 0.56 eV (77%) too low, the 5 splittings on the surface 0.29 eV (31%) too low and the 3 recombinations 0.28 eV (22%) too high. In rev-vdW-DF2, 29 differences between them of over 0.2 eV (0.87 on average) were 58% off, and 86% had the right sign. So rev-vdW-DF2 missed our pass mark (0.2 eV and 25%, with differences under 50% off and 85% right in sign). RPBE met it. Trends between faces are barely tested. No measured case had a halogen, a precursor or a large ligand, or was on Mo or a silicide.", "A random 162 steps were searched again on PET-MAD alone, about three times as hard and from another seed. In rev-vdW-DF2 its top was over 0.1 eV lower (about 14% of a typical barrier) in 24, and that much higher in 11. Only 10 of the lower ones were converged saddles that lead to the products, and those were at most 0.5 eV lower.", "As a test of the program alone, VASP made r²SCAN+rVV10 single points on the same structures for 1099 steps of smaller fragments without spin. Its barriers differed from our DFT code's by a mean 0.004 eV (0.6% of their mean size), and by at most 0.03."], "outcome": "The top is a saddle that was converged on DFT's forces, with a negative curvature along its mode. DFT relaxations from its two sides gave the structures before and after it. Those could stop at 0.05 eV/Å, so either may be a shelf and no true minimum.", "top_above_the_reactants_eV": {"rev-vdW-DF2": 1.49, "r²SCAN+rVV10": 1.59, "optB88-vdW": 1.5, "RPBE": 1.52, "range": "0.10 eV, 7% of their mean size (0.10 eV without RPBE)"}, "reaction_energy_eV": {"rev-vdW-DF2": 0.28, "r²SCAN+rVV10": 0.2, "optB88-vdW": 0.33, "RPBE": 0.32, "range": "0.13 eV, 46% of their mean size (0.13 eV without RPBE)", "signs": "agree"}, "rates": {"about": "By transition-state theory, at kT/h over the highest in free energy of the top and the two sides, with no tunnelling, diffusion or count of equivalent paths. Where two fragments meet, a constant is per site, and is to be multiplied by both coverages. The adsorbate's atoms vibrate harmonically on a rigid slab, with imaginary modes and those under 50 cm⁻¹ raised to that, which understates the entropy of what is loosely bound.", "°C": [200, 300, 400], "forward": {"rev-vdW-DF2_zero_point_change_to_the_top_eV": -0.19, "rev-vdW-DF2_prefactor_over_the_top_at_300_°C_per_s": "1.0e+13", "log10_rate_constant_per_s": {"rev-vdW-DF2": [-0.9, 1.6, 3.3], "r²SCAN+rVV10": [-2.0, 0.7, 2.6], "optB88-vdW": [-1.0, 1.5, 3.3], "RPBE": [-1.2, 1.3, 3.1], "range": [1.1, 0.9, 0.7], "range_without_RPBE": [1.1, 0.9, 0.7]}}, "backward": {"rev-vdW-DF2_zero_point_change_to_the_top_eV": -0.08, "rev-vdW-DF2_prefactor_over_the_top_at_300_°C_per_s": "2.2e+13", "log10_rate_constant_per_s": {"rev-vdW-DF2": [1.2, 3.4, 5.0], "r²SCAN+rVV10": [-0.7, 1.8, 3.6], "optB88-vdW": [1.7, 3.8, 5.3], "RPBE": [1.4, 3.5, 5.1], "range": [2.4, 2.0, 1.7], "range_without_RPBE": [2.4, 2.0, 1.7]}}}, "in_rev-vdW-DF2": {"apart": {"CH2N*": "C to 1 Ta; N to 1 Si and 2 Ta", "HCN*": "C to 1 Si and 1 Ta; N to 2 Si and 1 Ta", "H*": "H to 1 Si and 1 Ta"}, "along_the_path": {"before": {"eV_against_the_top_on_the_structures_mesh": -1.49, "parting_C1–H3_Å": 1.1, "bonded": "C to 1 Ta; N to 1 Si and 2 Ta"}, "top": {"eV_against_the_top_on_the_structures_mesh": 0.0, "parting_C1–H3_Å": 1.66, "bonded": "C to 1 Ta; H to 1 Si; N to 1 Si and 2 Ta"}, "after": {"eV_against_the_top_on_the_structures_mesh": -0.59, "parting_C1–H3_Å": 2.9, "bonded": "C to 1 Ta; H to 1 Si; N to 1 Si and 2 Ta"}}, "at_the_top": {"bonds_to_the_slab_Å": {"C1–Ta(s)": [2.15], "H3–Si(s)": [1.64], "N4–Si(s)": [1.93], "N4–Ta(s)": [2.19, 2.25]}, "own_bonds_Å": {"C1–H2": 1.09, "C1–N4": 1.35}, "bader_charge_e": -1.69, "bader_charges_e": {"C1": 0.16, "H2": 0.1, "H3": -0.41, "N4": -1.54}, "work_function_eV": {"clean": 4.94, "with_it": 4.7}, "d_band_centre_of_the_bonded_atoms_when_clean_eV": 0.59, "largest_move_of_a_slab_atom_Å": 0.84, "wavenumbers_cm-1": "984i 229 310 329 402 508 647 805 1047 1171 1447 3046", "structure_Å": "C1 0.00 0.00 0.67; H2 0.16 -0.17 1.74; H3 0.36 1.61 0.86; N4 -1.12 -0.32 0.00; Ta(s) 0.72 -0.56 -1.27; Si(s) 1.41 2.00 -0.34; Ta(s) -2.29 0.65 -1.58; Si(s) -2.47 -1.71 -0.07"}}, "doubts": ["Some of these results are doubtful; see the notes after them."], "notes_on_the_results": {"doubts": ["CH2N* moves an atom of the slab by 0.82 Å, so it doesn't simply lie on the face as that was cut.", "The top moves an atom of the slab by 0.84 Å, so it doesn't simply lie on the face as that was cut."]}, "run_times": ["a search for a fragment's poses with the learned potential PET-MAD (91 atoms): 349 s on 16 vCPUs (Intel Xeon).", "a search for a step's saddles with the learned potential PET-MAD (91 atoms): 916 s on 16 vCPUs (AMD EPYC).", "rev-vdW-DF2 search for a saddle and its ends in our DFT code, with the learned potential PET-MAD choosing the steps, 2 runs (91 atoms): 1,444 to 1,794 s each on 16 vCPUs (Intel Xeon).", "rev-vdW-DF2 relaxation of a slab in our DFT code (87 atoms): 36 s on 16 vCPUs (AMD EPYC).", "rev-vdW-DF2 single point on a slab in our DFT code, with a search for lower electronic states, 3 runs (87 to 91 atoms): 24 to 967 s each on 16 vCPUs (AMD EPYC, Intel Xeon).", "r²SCAN+rVV10 single point on a slab in our DFT code, with a search for lower electronic states, 2 runs (87 to 91 atoms): 109 to 173 s each on 16 vCPUs (AMD EPYC).", "optB88-vdW single point on a slab in our DFT code, with a search for lower electronic states, 2 runs (87 to 91 atoms): 45 to 102 s each on 16 vCPUs (AMD EPYC, Intel Xeon).", "RPBE single point on a slab in our DFT code, with a search for lower electronic states, 2 runs (87 to 91 atoms): 39 to 63 s each on 16 vCPUs (AMD EPYC).", "searches for saddles and their ends with a learned potential, and not DFT (91 atoms): 14 s on one shared H100.", "rev-vdW-DF2 force constants of an adsorbate by finite differences in our DFT code (91 atoms): 1,360 s on 16 vCPUs (Intel Xeon)."]}